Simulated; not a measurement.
{"formula": "Ti3VIr2", "space_group": "Pmmm", "property": "Mössbauer parameters", "of": {"nucleus": "193Ir"}, "method": {"name": "r²SCAN", "program": "dft", "known_error": "These runs use the DFT code's usual PAW data, as the ground state did."}, "notes": ["The hyperfine field rests on the calculated magnetic order, leaves out its orbital and dipolar parts, which can be as large, and isn't given as a value. It has hardly been tested at this nucleus, and may be several times off.", "Spin–orbit coupling is left out, which can move the gradients at and beside Ir. In our tests it moved some heavy elements' by next to nothing, and Bi's in Bi₂Se₃ by over half.", "The gradients are those of the magnetic state, whose order, uneven filling of the orbitals or slight distortion can give a site a gradient or an asymmetry that the structure's symmetry forbids.", "Where the asymmetry is near 1, the signs and Vzz's axis say little.", "The remaining notes are on the crystal's structure and ground state.", "A non-collinear magnetic order, of which none was calculated, may be lower.", "r²SCAN can give a metal moments that are too large, or that the real one lacks, and can choose the wrong order."], "caution": "The crystal's structure or ground state is in some doubt; see the notes after the results.", "values": {"sites": {"Ir": {"isomer_shift_mm_per_s": 1.46, "quadrupole_splitting_mm_per_s": -2.72, "Vzz_1e21_V_per_m2": -15.8, "asymmetry": 0.87, "Vzz_axis": "along c", "contact_hyperfine_field_T": null}}}, "structure": {"cell": {"a": 2.998, "b": 3.229, "c": 9.261}, "sites": [["Ti", "1a", 0, 0, 0], ["Ti", "2q", 0, 0, 0.3337], ["V", "1h", 0.5, 0.5, 0.5], ["Ir", "2t", 0.5, 0.5, 0.1632]], "relaxed_in": "r²SCAN", "starting_structure": "a calculated one from the Alexandria database"}, "ground_state": {"method": "r²SCAN", "program": "dft", "energy_above_hull_meV_per_atom": 101, "magnetic_order": "antiferromagnetic"}, "notes_on_the_results": {"notes": ["The parameters are for atoms at rest. Velocities are for the γ ray of 73 keV. The splitting has the sign of eQVzz, for the ground level's tabulated quadrupole moment Q of +751 mb (Stone, IAEA, INDC(NDS)-0833, 2021).", "At Ir the calculation gives a contact hyperfine field of size 12.5 T.", "By Löwdin's projections in the DFT code, Ir's d orbitals hold 8.01 electrons, and dxy + dx²−y² − (dxz + dyz)/2 − dz² is +0.03, with z along the axis of Vzz. These counts move charge from anions to cations, so they compare only between sites with like neighbours, and to about 0.03 electron. A positive imbalance makes Vzz more positive, but uneven p orbitals, which aren't counted, often outweigh it.", "The isomer shift is against Ir metal, from the density at the nucleus by a straight line that is fitted to the measured shifts of 7 sites. So few sites make the known error itself unsure, and five of them are complex ions, which we calculated in salts of our own choice.", "The remaining notes are on the crystal's structure and ground state.", "The crystal's relaxation began in space group P4/mmm with 6 atoms in the primitive cell, and didn't keep that symmetry.", "The crystal lies 101 meV per atom above another structure of this formula, one built by analogy with a form of Ti₃NbAl₂, in space group P-3m1.", "Against the structure on which the magnetic orders were first compared, the lowest one's relaxation strains the crystal by up to 4.7%."]}, "run_times": {"this_property": ["r²SCAN single point with electric field gradients (12 atoms, 1,080 k-points, spin-polarised): 2.1 min on 16 vCPUs (Intel Xeon).", "r²SCAN single point with electric field gradients on a coarser k-mesh as a check (12 atoms, 480 k-points, spin-polarised): 2.1 min on 4 vCPUs (Intel Xeon).", "r²SCAN single point (12 atoms, 480 k-points, spin-polarised): 62 s on 16 vCPUs (Intel Xeon).", "Together these used 59 vCPU-minutes."]}}